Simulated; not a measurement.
{"material": "amorphous SiO₂", "defect": "Zr in place of Si", "method": "These results are calculated by density functional theory, in the hybrid HSE06 unless a key names another functional. The film is modelled by 6 periodic cells, with no surface, which were chosen from 12 for a low energy, a wide gap and few dangling bonds. First the learned potential PET-MAD-S 1.6 quenched them from the melt at about 80 K/ps, with springs to keep hot anions from pairing. r²SCAN then aged each by keeping whichever of over 100 local disturbances lowered it, and r²SCAN+rVV10 relaxed it to zero stress. Plain r²SCAN then relaxed its atoms once more. Each site is a random Si atom of a cell. The film only relaxes about the defect, and isn't melted or annealed with it, so an impurity that was there during growth may be bonded otherwise. Our plane-wave PAW DFT code relaxed each charge at fixed volume and spin, first in r²SCAN (500 eV) from distorted starts and from the neighbouring charges' structures, and then in HSE06 (450 eV) from the best of those, at the k-point (¼, ¼, ¼), with Γ too for the band edges. Spin–orbit coupling and zero-point motion are left out. Charged cells have Kumagai and Oba's correction, and vertical levels that of Gake et al., both in our own code, with the film's dielectric constants from perturbation theory in r²SCAN, at Γ in one to three of its cells.", "known_error": "In our tests, mostly on vacancies, H and main-group guests in oxides and nitrides, a site's thermodynamic level in HSE06 moved by 0.05 eV in VASP at the same structures (root mean square), by 0.2 in a cell four times as large, and by 0.2 with 60% more starts, which moved a mean of six sites by 0.1. Most hardly moved, and a few by 1 eV or more. Those starts moved HSE06's vertical levels by 0.4 eV, and formation energies in both HSE06 and r²SCAN by 0.2, apart from two sites in Si₃N₄. Where we compared them, HSE06's gaps of such cells lay from about 1.5 eV under measured ones (SiO₂ and AlN) to about 1 over (Nb₂O₅), so whether a level near an edge is in a real film's gap isn't settled.", "check_against_measurements": "In HSE06, eleven vertical levels in amorphous oxides were 0.9 eV from measured absorption, photoemission and detrapping energies (root mean square), which misses our bar of 0.6, though an absorption also has the attraction that these leave out. The error in a change was 1.2 eV, against 2.1 for predicting none. HSE06's thermodynamic levels in two silicate glasses failed against redox potentials in melts: under 80% of pairs were in order, and changes were worse than predicting none. A melt compensates each charge and these cells don't, and the errors follow the defect's charge, by about 1 eV for each unit.", "warnings": ["Some of these results are doubtful; see the notes after them."], "definitions": "A level is the Fermi level at which two relaxed charges are equal in energy, whatever barrier lies between them. A vertical level keeps the atoms of its first charge, and has no attraction between electron and hole. Each method's edges are its own highest filled and lowest empty levels of the same cell with nothing added. They can be tail states, and they and the film's own traps can lie on the miscoordinated atoms that a fast quench leaves. U is the level at which a charge gains an electron less that at which it loses one. It is given only at sites where every carrier is on or beside the defect, and the spin on the Zr changes in both steps with no bond between anions made or broken, so its mean needn't be the difference of the mean levels. A carrier counts as spread if under about half of it lies in a sphere of 15 atoms' volume. So small a cell can't hold a shallow, hydrogen-like state. A state with no unpaired electron is spin-restricted. Each method has its own state of each charge, which is the lowest that it found, except that one with a spread carrier has to be 0.7 eV lower to count, and one with a carrier trapped elsewhere 0.5 eV. Charges that weren't tried can be lower, as the film itself can trap further carriers. A bond is any contact within 0.45 Å of the covalent radii's sum that no third atom bridges at over 80°. Formation energies have the Fermi level at the method's own valence edge, and exchange atoms with ω-Zr and Si. They leave out what the glass itself gained, where undoing the defect shows a gain. If the Zr held all the change, its formal valence would be the charge plus 4. An atom's spin or share is that in its Voronoi cell.", "charges_tried": ["+1", "0", "−1"], "site": "1 of 6", "place_angstrom": [2.96, 10.51, 0.49], "bonds_of_the_Si_that_was_there_in_r2scan": "O at 1.60, O at 1.61, O at 1.61, O at 1.62 Å", "the_host_cells_atoms_by_number_of_bonds_in_r2scan": {"O": {"2": 72}, "Si": {"4": 36}}, "structure_before_relaxing_made_from_the_r2scan_host": {"lattice_angstrom": [[11.376, -0.183, 0.083], [-0.183, 11.779, 0.377], [0.083, 0.377, 11.96]], "positions_angstrom": {"O1": [1.97, 9.82, 11.91], "O2": [2.3, 9.64, 4.19], "O3": [10.48, 2.21, 10.49], "O4": [1.3, 4.61, 3.98], "O5": [5.87, 3.27, 6.01], "O6": [4.55, 8.43, 3.78], "O7": [4.61, 11.02, 4.01], "O8": [11.03, 9.3, 10.87], "O9": [1.16, 7.24, 3.78], "O10": [1.61, 10.75, 9.49], "O11": [3.93, 6.27, 11.7], "O12": [4.97, 10.13, 6.44], "O13": [10.45, 5.49, 7.13], "O14": [9.49, 6.19, 12.12], "O15": [6.29, 6.56, 4.25], "O16": [8.74, 8.62, 4.32], "O17": [3.85, 6.69, 9.14], "O18": [0.23, 9.35, 2.57], "O19": [5.28, 1.68, 1.22], "O20": [6.49, 10.69, 10.13], "O21": [9.2, 9.83, 6.56], "O22": [8.81, 4.47, 2.39], "O23": [4.32, 10.02, 8.95], "O24": [0.41, 2.1, 4.07], "O25": [6.4, 5.69, 6.76], "O26": [2.71, 11.08, 7.15], "O27": [5.01, 6.68, 1.91], "O28": [6.47, 3.86, 8.61], "O29": [10.86, 10.85, 0.69], "O30": [0.01, 9.15, 5.22], "O31": [6.12, 5.9, 10.27], "O32": [1.33, 6.48, 8.06], "O33": [1.57, 1.25, 7.79], "O34": [4.58, 4.18, 1.63], "O35": [8.68, 10.7, 11.4], "O36": [2.53, 0.57, 12.23], "O37": [7.26, 2.81, 3.79], "O38": [0.4, 1.68, 1.44], "O39": [8.39, 0.94, 9.36], "O40": [8.34, 3.88, 6.79], "O41": [9.13, 7.06, 2.36], "O42": [0.98, 3.34, 6.29], "O43": [11.14, 4.56, 11.08], "O44": [3.51, 9.99, 1.9], "O45": [5.22, 8.38, 10.73], "O46": [10.27, 3.97, 5.01], "O47": [10.62, 11.44, 3.35], "O48": [2.98, 8.46, 7.41], "O49": [6.85, 8.41, 2.46], "O50": [8.49, 4.7, 10.19], "O51": [8.59, 6.02, 5.35], "O52": [1.84, 8.19, 9.87], "O53": [10.85, 8.11, 7.69], "O54": [10.34, 6.46, 9.56], "O55": [6.0, 0.86, 5.24], "O56": [10.48, 1.89, 7.87], "O57": [2.49, 5.82, 1.98], "O58": [6.36, 3.37, 11.1], "O59": [7.77, 2.43, 1.17], "O60": [2.82, 2.29, 1.79], "O61": [9.56, 1.97, 2.91], "O62": [0.11, 10.85, 7.28], "O63": [9.08, 9.69, 2.03], "O64": [10.58, 11.65, 9.97], "O65": [0.95, 3.55, 8.92], "O66": [7.04, 0.82, 11.59], "O67": [11.23, 5.51, 2.11], "O68": [4.67, 2.54, 3.69], "O69": [4.29, 10.86, 11.42], "O70": [7.08, 10.49, 5.05], "O71": [1.66, 2.88, 11.32], "O72": [7.17, 8.11, 6.27], "Si73": [8.43, 8.43, 2.76], "Si74": [10.99, 1.27, 2.9], "Si75": [2.52, 7.44, 8.6], "Si76": [9.83, 5.47, 10.72], "Si77": [10.29, 10.69, 11.25], "Si78": [1.83, 1.63, 0.7], "Si79": [5.08, 9.95, 10.34], "Si80": [6.75, 4.14, 7.05], "Si81": [5.96, 2.37, 4.67], "Si82": [9.43, 4.84, 6.08], "Si83": [3.73, 9.78, 3.46], "Si84": [5.6, 11.08, 5.29], "Si85": [8.33, 2.94, 2.59], "Si86": [7.11, 6.62, 5.65], "Si87": [11.09, 6.58, 8.14], "Si88": [1.41, 11.43, 8.04], "Si89": [4.35, 2.66, 2.11], "Si90": [10.75, 9.39, 6.72], "Si91": [0.4, 3.38, 10.44], "Si92": [3.75, 9.9, 7.46], "Si93": [4.8, 6.82, 10.46], "Si94": [0.4, 3.55, 4.8], "Si95": [1.25, 9.54, 10.5], "Si96": [0.92, 8.83, 3.95], "Si97": [9.98, 1.26, 9.28], "Si98": [6.57, 1.88, 0.26], "Si99": [9.66, 5.68, 1.75], "Si100": [1.19, 5.85, 2.94], "Si101": [0.66, 2.57, 7.66], "Si102": [8.03, 9.31, 5.59], "Si103": [5.67, 7.51, 3.1], "Si104": [7.53, 11.69, 10.82], "Si105": [10.56, 10.31, 2.19], "Si106": [3.94, 5.63, 1.33], "Si107": [6.88, 4.48, 10.05], "Zr108": [2.96, 10.51, 0.49]}}, "gap_in_hse06_ev": 7.56, "gap_in_r2scan_ev": 6.42, "levels": [{"charges": "+1/0", "above_valence_edge_in_hse06_ev": 0.18, "below_conduction_edge_in_hse06_ev": 7.38, "notes_on_hse06": ["Here the spin changes on the atoms beside the Zr, and hardly on the Zr itself."]}, {"charges": "0/−1", "above_valence_edge_in_hse06_ev": 7.21, "below_conduction_edge_in_hse06_ev": 0.36, "above_valence_edge_in_r2scan_ev": 6.28}], "vertical_levels": [{"from_charge": "+1", "to_charge": "0", "above_valence_edge_in_hse06_ev": 2.14, "below_conduction_edge_in_hse06_ev": 5.42}, {"from_charge": "−1", "to_charge": "0", "above_valence_edge_in_hse06_ev": 5.49, "below_conduction_edge_in_hse06_ev": 2.08}], "states_in_hse06": [{"charge": "+1", "unpaired_electrons": 1, "carriers": "on or beside the defect", "lowest_of_the_charges_tried_at_fermi_levels": "below 0.18 eV", "correction_included_in_hse06_ev": 0.56, "bonds_of_the_added_Zr": "O at 1.90, O at 1.93, O at 1.94, O at 2.21, O at 2.35, O at 2.74 Å", "atoms_with_most_spin": [{"atom": "O69", "spin": 0.85, "from_the_added_atom_angstrom": 2.2, "bonds": "Si at 1.70, Zr at 2.21 Å"}], "other_minima": [{"uncorrected_energy_over_this_in_hse06_ev": 0.23, "unpaired_electrons": 1}], "unpaired_electrons_tried_in_either_method": [1], "starts": {"HSE06": 3, "r²SCAN": 9}, "largest_force_ev_per_angstrom": 0.026, "relaxed_positions_of_atoms_that_moved_over_0.15_angstrom": {"O1": [1.83, 9.26, 11.75], "O2": [2.6, 9.33, 4.36], "O5": [5.71, 3.32, 6.02], "O6": [5.03, 8.48, 3.97], "O8": [10.85, 9.27, 10.73], "O9": [0.98, 7.31, 3.62], "O10": [1.56, 10.78, 9.65], "O12": [5.07, 10.24, 6.57], "O13": [10.45, 5.19, 7.27], "O15": [6.56, 6.47, 4.14], "O17": [3.72, 6.67, 9.24], "O18": [0.81, 9.72, 2.48], "O19": [5.05, 1.81, 1.12], "O20": [6.52, 10.61, 10.31], "O22": [8.88, 4.32, 2.22], "O26": [2.71, 10.96, 7.28], "O27": [5.02, 6.84, 1.94], "O29": [11.1, 10.75, 0.56], "O30": [0.09, 9.39, 5.03], "O32": [1.39, 6.34, 7.85], "O33": [1.48, 1.15, 7.73], "O34": [4.7, 4.32, 1.82], "O35": [8.71, 10.87, 11.61], "O36": [2.3, 0.85, 12.65], "O37": [7.16, 2.98, 3.82], "O38": [0.17, 2.05, 1.45], "O40": [8.23, 3.8, 6.7], "O41": [9.3, 6.86, 2.49], "O43": [11.1, 4.61, 10.93], "O44": [3.73, 9.76, 2.06], "O47": [10.66, 11.52, 3.18], "O48": [3.18, 8.35, 7.32], "O49": [7.1, 8.31, 2.3], "O50": [8.48, 4.83, 10.11], "O51": [8.72, 6.05, 5.5], "O52": [1.55, 8.2, 9.42], "O53": [10.88, 7.83, 7.25], "O57": [2.56, 5.89, 2.11], "O59": [7.61, 2.27, 1.29], "O60": [2.68, 2.72, 1.85], "O61": [9.37, 1.86, 3.08], "O62": [0.16, 10.58, 7.42], "O63": [9.53, 9.39, 1.97], "O66": [6.83, 0.81, 11.62], "O67": [11.33, 5.35, 2.0], "O69": [4.13, 10.71, 11.37], "O71": [1.61, 3.04, 11.35], "Si73": [8.65, 8.28, 2.74], "Si75": [2.51, 7.35, 8.43], "Si78": [1.67, 1.98, 0.84], "Si79": [5.15, 9.8, 10.35], "Si83": [4.01, 9.66, 3.64], "Si84": [5.7, 11.16, 5.39], "Si87": [11.14, 6.44, 8.01], "Si89": [4.26, 2.8, 2.14], "Si90": [10.81, 9.29, 6.6], "Si95": [1.07, 9.38, 10.34], "Si96": [1.12, 8.88, 3.93], "Si99": [9.75, 5.56, 1.68], "Si103": [5.92, 7.49, 3.07], "Si105": [10.8, 10.34, 2.12], "Zr108": [2.39, 10.37, 0.86]}}, {"charge": "0", "unpaired_electrons": 0, "lowest_of_the_charges_tried_at_fermi_levels": "above 0.18 eV and below 7.21 eV", "formation_energy_in_r2scan_ev": -0.83, "bonds_of_the_added_Zr": "O at 1.91, O at 1.92, O at 1.95, O at 1.96 Å", "unpaired_electrons_tried_in_either_method": [0], "starts": {"HSE06": 2, "r²SCAN": 7}, "largest_force_ev_per_angstrom": 0.025, "relaxed_positions_of_atoms_that_moved_over_0.15_angstrom": {"O1": [1.79, 9.34, 11.86], "O2": [2.52, 9.44, 4.37], "O6": [4.89, 8.4, 4.05], "O8": [10.84, 9.29, 10.76], "O10": [1.58, 10.8, 9.71], "O13": [10.44, 5.21, 7.31], "O15": [6.53, 6.47, 4.21], "O18": [0.61, 9.58, 2.55], "O19": [5.08, 1.76, 1.14], "O22": [8.86, 4.34, 2.26], "O23": [4.42, 9.8, 8.89], "O26": [2.7, 10.98, 7.31], "O30": [0.07, 9.34, 5.14], "O32": [1.36, 6.35, 7.94], "O34": [4.65, 4.28, 1.72], "O35": [8.65, 10.85, 11.52], "O36": [2.3, 0.78, 12.59], "O37": [7.16, 2.95, 3.81], "O38": [0.19, 2.02, 1.46], "O41": [9.21, 6.91, 2.49], "O44": [3.69, 9.62, 2.06], "O48": [3.05, 8.35, 7.29], "O49": [7.01, 8.36, 2.42], "O51": [8.72, 6.04, 5.53], "O52": [1.57, 8.22, 9.52], "O53": [10.83, 7.86, 7.37], "O59": [7.63, 2.27, 1.27], "O60": [2.69, 2.62, 1.85], "O61": [9.39, 1.87, 3.07], "O62": [0.15, 10.6, 7.48], "O63": [9.38, 9.48, 2.0], "O66": [6.84, 0.82, 11.54], "O69": [4.35, 10.79, 11.29], "Si73": [8.58, 8.34, 2.78], "Si78": [1.67, 1.89, 0.83], "Si83": [3.93, 9.63, 3.63], "Si88": [1.4, 11.34, 8.18], "Si95": [1.08, 9.41, 10.44], "Si103": [5.85, 7.48, 3.15], "Si105": [10.74, 10.32, 2.13], "Zr108": [2.79, 10.43, 0.57]}}, {"charge": "−1", "unpaired_electrons": 1, "carriers": "on or beside the defect", "lowest_of_the_charges_tried_at_fermi_levels": "above 7.21 eV", "formation_energy_in_r2scan_ev": 5.45, "correction_included_in_hse06_ev": 0.27, "bonds_of_the_added_Zr": "O at 1.98, O at 2.00, O at 2.02, O at 2.03 Å", "atoms_with_most_spin": [{"atom": "Zr108", "spin": 0.7}], "unpaired_electrons_tried_in_either_method": [1], "starts": {"HSE06": 1, "r²SCAN": 8}, "largest_force_ev_per_angstrom": 0.036, "relaxed_positions_of_atoms_that_moved_over_0.15_angstrom": {"O2": [2.39, 9.42, 4.09], "O5": [5.78, 3.43, 5.94], "O6": [4.9, 8.74, 3.98], "O7": [4.31, 11.02, 4.95], "O9": [1.11, 7.17, 3.57], "O10": [1.44, 10.71, 9.49], "O11": [4.2, 6.44, 11.81], "O12": [5.3, 10.38, 7.2], "O16": [8.55, 8.64, 4.3], "O17": [3.73, 6.52, 9.26], "O19": [5.16, 1.75, 1.15], "O21": [9.29, 9.88, 6.44], "O22": [8.72, 4.42, 2.27], "O23": [4.09, 10.02, 9.46], "O25": [6.5, 5.72, 6.88], "O26": [2.84, 11.07, 7.37], "O27": [4.68, 6.78, 2.29], "O28": [6.57, 3.67, 8.53], "O30": [0.03, 9.05, 5.07], "O31": [6.06, 5.61, 10.17], "O34": [4.68, 4.27, 1.73], "O36": [2.19, 0.76, 12.5], "O38": [0.24, 2.07, 1.49], "O44": [4.03, 10.75, 2.44], "O45": [5.65, 8.11, 10.25], "O47": [10.63, 11.52, 3.22], "O48": [3.22, 8.48, 7.59], "O49": [6.9, 8.16, 2.32], "O52": [1.69, 8.12, 9.8], "O55": [6.1, 1.0, 5.45], "O57": [2.4, 5.66, 1.8], "O58": [6.49, 3.19, 11.04], "O59": [7.7, 2.26, 1.24], "O60": [2.75, 2.56, 1.84], "O61": [9.45, 1.96, 3.06], "O62": [0.26, 10.77, 7.1], "O66": [6.93, 0.68, 11.65], "O67": [11.18, 5.32, 2.04], "O69": [4.91, 9.95, 11.98], "O70": [7.01, 10.55, 5.28], "O71": [1.66, 3.09, 11.38], "O72": [7.24, 8.15, 6.41], "Si78": [1.7, 1.87, 0.8], "Si79": [5.31, 9.69, 10.48], "Si83": [3.88, 9.98, 3.8], "Si84": [5.63, 11.19, 5.83], "Si90": [10.82, 9.35, 6.57], "Si92": [3.89, 9.96, 7.88], "Si93": [4.9, 6.69, 10.38], "Si96": [0.97, 8.76, 3.8], "Si100": [1.15, 5.74, 2.81], "Si107": [6.94, 4.29, 9.97], "Zr108": [3.2, 10.61, 0.65]}}], "notes_on_the_results": {"warnings": ["HSE06 often shares a hole between two O in silica, as at five of our six sites of Al there, where spin resonance finds it on one."]}}